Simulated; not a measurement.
{"formula": "Mg5Rh6Zn", "space_group": "Immm", "property": "relaxed structure and formation energy", "method": {"name": "r²SCAN", "program": "dft", "known_error": "On alloys and other crystals with few anions or none in our tests, it missed measured formation enthalpies by 0.05 eV per atom and volumes by 1.5% on average. Its competing phases and elements may have used any of our builds. Put on one zero, their energies agreed within 0.13 meV per atom in nine of ten, but about one magnetic run in fifty ended in another state."}, "notes": ["A learned potential took the relaxation's first steps, and DFT finished it. No distortion of lower symmetry was looked for, except any that an order of spins or orbitals brings, so the crystal may be unstable against one.", "The hull is built from a list of measured and predicted phases of these elements, in the same method. Most of those were relaxed by a learned potential and then loosely by DFT, which in a few left the potential's cell as it was.", "In our tests the cohesive energies of 22 transition metals missed by 0.4 eV per atom on average, and a compound carries its elements' errors in proportion.", "The states at the Fermi level are averaged over about 0.1 eV.", "A label such as Mg1 counts that element's sites, in the structure's order.", "The formation energy is relative to hcp Mg, fcc Rh and hcp Zn.", "Our list of phases has no other structure of this formula, so none was compared."], "values": {"formation_energy_eV_per_atom": -0.464, "energy_above_hull_meV_per_atom": 0, "cohesive_energy_eV_per_atom": 4.02, "band_gap_eV": 0.0, "states_at_fermi_level_per_eV_per_atom": 0.48, "unenhanced_sommerfeld_coefficient_mJ_per_K2_per_mol_of_atoms": 1.14, "density_g_per_cm3": 7.69, "volume_Å3_per_atom": 14.48, "magnetic_order": "none", "dimensions_of_bonding": 3, "is_polar": false, "nearest_neighbours_Å": {"Rh–Zn": 2.61, "Mg–Rh": 2.64}, "neighbours": {"Mg1": "8 Rh (4 at 2.65 and 4 at 2.70 Å), 4 Mg at 3.06 Å and 2 Zn at 3.07 Å", "Mg2": "8 Rh (4 at 2.64, 2 at 2.65 and 2 at 2.68 Å), 4 Mg (2 at 3.06 and 2 at 3.07 Å) and 2 Zn at 3.10 Å", "Mg3": "8 Rh (6 at 2.68 and 2 at 2.69 Å) and 6 Mg (4 at 3.06 and 2 at 3.07 Å)", "Rh1": "2 Zn at 2.62 Å, 6 Mg (2 at 2.65, 2 at 2.68 and 2 at 2.70 Å) and 5 Rh (1 at 2.94 and 4 at 3.05 Å)", "Rh2": "1 Zn at 2.61 Å, 7 Mg at 2.64 to 2.69 Å and 6 Rh at 3.01 to 3.13 Å", "Zn": "8 Rh (4 at 2.61 and 4 at 2.62 Å) and 6 Mg (2 at 3.07 and 4 at 3.10 Å)"}, "lowest_mixture_of_other_formulas": [{"formula": "MgRh", "space_group": "Pm-3m", "share_of_atoms": 0.5, "formation_energy_eV_per_atom": -0.467, "structure_is_from": "the Materials Project"}, {"formula": "Mg2Rh3Zn", "space_group": "Cmmm", "share_of_atoms": 0.5, "formation_energy_eV_per_atom": -0.46, "structure_is_from": "Alexandria"}], "energy_above_that_mixture_meV_per_atom": 0}, "structure": {"cell": {"a": 4.344, "b": 6.14, "c": 13.027}, "sites": [["Mg", "2a", 0, 0, 0], ["Mg", "4i", 0, 0, 0.3304], ["Mg", "4j", 0.5, 0, 0.1653], ["Rh", "4h", 0, 0.2397, 0.5], ["Rh", "8l", 0, 0.2549, 0.1638], ["Zn", "2d", 0.5, 0, 0.5]], "relaxed_in": "r²SCAN", "before_relaxation": {"source": "a calculated one from the Alexandria database", "space_group": "Immm", "cell": {"a": 4.379, "b": 6.205, "c": 13.177}, "sites": [["Mg", "2a", 0, 0, 0], ["Mg", "4i", 0, 0, 0.3309], ["Mg", "4j", 0.5, 0, 0.1655], ["Rh", "4h", 0, 0.2409, 0.5], ["Rh", "8l", 0, 0.2543, 0.1641], ["Zn", "2d", 0.5, 0, 0.5]]}}, "notes_on_the_results": {"notes": ["The relaxed crystal is itself among the listed phases, one from Alexandria.", "No lower state came from starting with parallel spins. The first, coarse run had moments, which died in the relaxation."]}, "run_times": {"relaxation_and_ground_state": ["The learned potential PET-MAD, first guess at the structure, which DFT may not use (12 atoms): 13 s on 4 vCPUs (AMD EPYC).", "r²SCAN single point, 4 runs (12 atoms): from 14 s (192 k-points, light settings) to 27 s (192 k-points, spin-polarised, light settings) on 4 vCPUs (AMD EPYC), summing to 84 s.", "r²SCAN single point (12 atoms, 540 k-points): 11 s on 16 vCPUs (AMD EPYC).", "r²SCAN relaxation, 3 runs (12 atoms): from 16 s to 20 s (both of those: 240 k-points, spin-polarised, 4 steps) on 16 vCPUs (AMD EPYC), summing to 54 s.", "r²SCAN single point with band energies (12 atoms, 243 k-points, bands at 220 k-points): 16 s on 16 vCPUs (AMD EPYC).", "Together these used 28 vCPU-minutes."]}}